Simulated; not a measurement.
{"material": "amorphous Si₅₄B₂₇Zn₁₄Ca₅ oxide", "family": "silicate glasses and oxynitrides", "design": {"base": "Si", "second": "Zn", "second_percent": 14, "third": "B", "third_percent": 27, "fourth": "Ca", "fourth_percent": 5, "nitrogen": 0}, "nominal_atomic_percent": {"B": 10.09, "Ca": 1.87, "O": 62.62, "Si": 20.19, "Zn": 5.23}, "method": "One cell of this glass, which learned potentials quenched from the melt and DFT then relaxed. One cell's values scatter about the glass's. Springs kept the hot anions from pairing. So fast a quench leaves more disorder than a real glass has, and the composition may really crystallise or unmix. VASP then calculated the cells in r²SCAN+rVV10 at one k-point, without spin. A cell counts as relaxed if no force is over 0.15 eV/Å. A learned potential proposes how the ions follow a strain or a field, and directions in which it slides are pinned. That can leave one cell's modulus a fifth too high. The moduli are Voigt's averages, an upper bound. Neighbours are counted within 1.32 times the cation's usual distance to its three nearest anions, and their means are over the cations. The mean bond length averages each kind of bond's median. The formation energy is from the elements' crystals and molecules, whose runs had their own cutoff and k-meshes, with no correction. The electrons' responses are plain r²SCAN's. The spectrum is of independent electrons on a finer mesh, with the empty bands raised by HSE06's shift. Tauc's line is fitted where α is 30,000 to 200,000 per cm, and no gap is given where it ends well below the cells' lowest transitions. The index is at 633 nm, from ε∞ in a finite field, with that spectrum's dispersion.", "check_against_measurements": {"summary": "Against measurements on dense films and bulk glasses of oxides and oxynitrides, this method's mean error, and its root-mean-square error in a change, were: density 1% low and 5% (45 cases); Young's modulus 18% low and 21% (29 cases); index 1% high and 3% (34 cases); dielectric constant κ 3% low and 37% (76 cases); Tauc gap 13% low and 23% (31 cases, and 1 with no value). Over amorphous materials of all sorts, they were 1% high and 2% for 50 bond lengths, and 1% high and 13% for 53 coordination numbers. No formation energy or thermal conductivity was compared.", "properties": {"density": {"bar": "met", "least_change_taken_as_resolved": "12%"}, "Young's modulus": {"bar": "missed, with an error in a change of 21% (23% among films), against a bar of 11% and 64% for predicting no change", "least_change_taken_as_resolved": "26%"}, "refractive index": {"bar": "missed, with an error in a change of 4.1% among films, against a bar of 3.5% and 19% for predicting no change", "least_change_taken_as_resolved": "7%"}, "dielectric constant κ": {"bar": "missed, with an error in a change of 37% (45% among films), against a bar of 15% and 90% for predicting no change", "least_change_taken_as_resolved": "57%"}, "Tauc gap": {"bar": "missed, with an error in a change of 23%, against a bar of 9% and 39% for predicting no change", "least_change_taken_as_resolved": "26%"}, "mean bond length": {"bar": "missed, with an error in a change of 2.7% among films, against a bar of 2% and 22% for predicting no change", "least_change_taken_as_resolved": "4%"}, "mean coordination number": {"bar": "missed, with an error in a change of 13% (15% among films), against a bar of 10% and 69% for predicting no change", "least_change_taken_as_resolved": "17%"}}}, "caution": "Some of these results are doubtful; see the notes after them.", "atoms_in_the_cell": {"B": 10, "Ca": 2, "O": 62, "Si": 20, "Zn": 5}, "density_g_per_cm3": 2.453, "youngs_modulus_gpa": 44.192, "mean_coordination": 3.73, "mean_bond_length_angstrom": 1.667, "formation_energy_ev_per_atom": -2.719, "static_dielectric_constant": 4.802, "refractive_index": 1.51, "tauc_gap_ev": 5.915, "bulk_modulus_gpa": 33.298, "shear_modulus_gpa": 17.278, "electronic_dielectric_constant": 2.252, "hse06_gap_between_levels_at_gamma_ev": 5.664, "failures": [], "structure_from_the_learned_potential": {"cubic_cell_side_angstrom": 11.181, "positions_angstrom": {"B": [[9.821, 3.916, 3.697], [10.534, 1.344, 1.54], [0.579, 5.267, 10.839], [1.306, 6.726, 3.674], [9.536, 7.397, 8.838], [0.961, 10.914, 2.577], [3.866, 3.62, 3.223], [3.311, 10.254, 9.067], [0.752, 11.144, 5.048], [8.394, 5.274, 1.889]], "Ca": [[7.676, 8.096, 11.145], [4.072, 10.066, 1.4]], "O": [[6.613, 9.05, 4.04], [6.936, 1.61, 1.921], [8.751, 3.803, 7.531], [6.829, 2.243, 8.295], [7.494, 4.224, 9.912], [8.113, 0.007, 4.081], [1.276, 4.207, 0.109], [7.133, 1.089, 10.583], [11.029, 3.236, 3.566], [10.924, 11.017, 10.598], [1.649, 0.342, 5.987], [10.91, 2.742, 6.485], [9.058, 0.772, 8.873], [4.927, 2.761, 3.212], [5.169, 3.747, 0.047], [2.238, 1.854, 10.563], [10.941, 2.383, 9.861], [8.217, 7.355, 8.698], [1.853, 3.649, 5.18], [5.036, 7.135, 4.606], [2.594, 7.174, 3.876], [5.543, 8.616, 0.496], [0.46, 0.427, 8.247], [2.599, 3.202, 2.825], [8.049, 10.388, 0.923], [6.08, 6.199, 11.088], [6.381, 4.896, 7.611], [1.338, 10.83, 3.863], [0.243, 7.512, 3.827], [9.122, 3.856, 4.865], [6.215, 8.614, 6.645], [10.472, 6.976, 7.905], [9.29, 1.556, 1.04], [10.677, 8.55, 1.275], [10.802, 0.204, 2.305], [9.979, 7.905, 10.085], [4.069, 4.883, 3.673], [3.252, 8.949, 8.61], [1.805, 10.562, 1.617], [3.596, 7.116, 10.636], [3.111, 0.109, 8.174], [4.419, 1.07, 1.193], [1.377, 8.545, 10.465], [11.17, 5.216, 9.613], [5.439, 0.069, 3.26], [1.154, 5.409, 3.251], [7.446, 4.497, 1.31], [8.535, 6.621, 1.683], [0.918, 4.95, 7.156], [6.11, 11.023, 5.774], [9.388, 4.682, 2.662], [0.486, 6.373, 0.438], [2.065, 2.458, 7.513], [10.583, 11.074, 5.224], [1.904, 6.739, 8.66], [8.44, 10.14, 6.477], [0.407, 2.113, 1.223], [3.416, 10.468, 10.393], [7.6, 6.85, 5.352], [6.733, 10.759, 8.385], [8.685, 1.558, 6.076], [4.371, 6.824, 1.975]], "Si": [[1.351, 3.877, 3.656], [7.288, 3.825, 8.33], [2.602, 7.844, 9.598], [0.915, 2.672, 10.967], [9.015, 0.102, 5.456], [6.5, 4.59, 11.151], [9.341, 3.018, 6.252], [0.062, 7.866, 11.131], [4.027, 6.491, 3.537], [1.161, 3.46, 6.609], [1.84, 0.836, 7.505], [6.574, 10.651, 4.254], [6.393, 7.845, 5.135], [7.436, 0.932, 9.007], [10.578, 0.862, 9.38], [0.523, 5.991, 8.29], [6.848, 10.097, 6.903], [4.877, 7.167, 0.467], [7.828, 0.816, 0.843], [5.398, 1.471, 2.379]], "Zn": [[10.027, 7.173, 2.709], [1.688, 11.085, 10.961], [9.919, 10.204, 0.895], [3.975, 2.384, 11.059], [7.457, 6.39, 7.181]]}}, "structure_relaxed_by_dft": {"cubic_cell_side_angstrom": 11.188, "positions_angstrom": {"B": [[9.823, 3.913, 3.688], [10.552, 1.357, 1.551], [0.583, 5.275, 10.836], [1.295, 6.738, 3.677], [9.538, 7.416, 8.847], [0.979, 10.909, 2.581], [3.858, 3.619, 3.229], [3.32, 10.266, 9.07], [0.76, 11.144, 5.056], [8.406, 5.291, 1.886]], "Ca": [[7.674, 8.098, 11.129], [4.086, 10.082, 1.381]], "O": [[6.606, 9.05, 4.052], [6.942, 1.628, 1.927], [8.744, 3.802, 7.523], [6.831, 2.245, 8.299], [7.511, 4.222, 9.914], [8.131, 11.172, 4.086], [1.289, 4.213, 0.089], [7.156, 1.1, 10.593], [11.027, 3.22, 3.546], [10.91, 11.029, 10.618], [1.647, 0.368, 5.993], [10.91, 2.745, 6.499], [9.067, 0.781, 8.865], [4.916, 2.754, 3.222], [5.186, 3.735, 0.05], [2.245, 1.848, 10.557], [10.95, 2.386, 9.866], [8.212, 7.39, 8.715], [1.841, 3.632, 5.179], [5.033, 7.132, 4.613], [2.596, 7.174, 3.836], [5.547, 8.615, 0.488], [0.474, 0.417, 8.267], [2.589, 3.21, 2.821], [8.043, 10.406, 0.938], [6.083, 6.199, 11.073], [6.374, 4.911, 7.635], [1.35, 10.814, 3.871], [0.234, 7.532, 3.837], [9.13, 3.847, 4.862], [6.216, 8.615, 6.657], [10.464, 6.986, 7.906], [9.298, 1.565, 1.064], [10.697, 8.562, 1.285], [10.829, 0.216, 2.313], [9.993, 7.909, 10.099], [4.066, 4.882, 3.682], [3.268, 8.952, 8.623], [1.817, 10.553, 1.611], [3.592, 7.113, 10.649], [3.118, 0.105, 8.167], [4.434, 1.072, 1.188], [1.385, 8.566, 10.474], [11.169, 5.227, 9.612], [5.46, 0.07, 3.259], [1.121, 5.409, 3.288], [7.456, 4.516, 1.302], [8.543, 6.646, 1.683], [0.908, 4.962, 7.147], [6.123, 11.026, 5.781], [9.391, 4.696, 2.665], [0.492, 6.383, 0.429], [2.055, 2.469, 7.535], [10.597, 11.056, 5.236], [1.886, 6.75, 8.674], [8.447, 10.138, 6.488], [0.415, 2.12, 1.21], [3.425, 10.487, 10.397], [7.604, 6.855, 5.366], [6.745, 10.765, 8.399], [8.695, 1.546, 6.073], [4.401, 6.802, 1.972]], "Si": [[1.338, 3.87, 3.657], [7.291, 3.828, 8.33], [2.605, 7.848, 9.605], [0.928, 2.674, 10.964], [9.032, 0.087, 5.464], [6.514, 4.589, 11.15], [9.342, 3.012, 6.249], [0.07, 7.881, 11.143], [4.034, 6.486, 3.531], [1.157, 3.464, 6.617], [1.846, 0.846, 7.514], [6.585, 10.652, 4.258], [6.389, 7.843, 5.145], [7.447, 0.937, 9.013], [10.586, 0.861, 9.386], [0.512, 5.999, 8.284], [6.856, 10.099, 6.915], [4.882, 7.161, 0.46], [7.837, 0.832, 0.854], [5.405, 1.476, 2.384]], "Zn": [[10.028, 7.204, 2.713], [1.676, 11.072, 10.96], [9.917, 10.213, 0.936], [3.981, 2.378, 11.056], [7.439, 6.417, 7.209]]}}, "notes_on_the_results": {"known_limit": "Over the 6 cells of amorphous Si₅₄B₂₇Zn₁₄Ca₅ oxide, 3 of the 60 B atoms have only two neighbours. The learned potential's fast quench often leaves such atoms, so boron's coordination here, and the properties that depend on it, needn't be a real glass's."}, "run_times": ["melt and quench on the learned potential PET-MAD-S 1.6 (with VASP's single points, to correct its pressure), 6 runs (99 atoms): 3,650 to 5,333 s each on 4 vCPUs (AMD EPYC, Intel Xeon).", "r²SCAN+rVV10 relaxation in VASP, 6 runs (99 atoms): 586 to 1,508 s each on 16 vCPUs (AMD EPYC, Intel Xeon).", "r²SCAN response to a field in VASP, 4 runs (99 atoms): 874 to 3,391 s each on 16 vCPUs (AMD EPYC, Intel Xeon).", "r²SCAN+rVV10 force constants in VASP, 4 runs (99 atoms): 1,096 to 1,622 s each on 16 vCPUs (AMD EPYC, Intel Xeon).", "r²SCAN+rVV10 elastic constants in VASP, 6 runs (99 atoms): 1,411 to 2,518 s each on 16 vCPUs (AMD EPYC, Intel Xeon).", "HSE06 levels in VASP, 4 runs (99 atoms): 152 to 209 s each on 16 vCPUs (AMD EPYC, Intel Xeon).", "r²SCAN optical spectrum in VASP, 4 runs (99 atoms): 418 to 709 s each on 16 vCPUs (AMD EPYC, Intel Xeon).", "r²SCAN response to a field in VASP (again, by damped steps, as the Born charges had missed their sum rule) (99 atoms): 2,619 s on 16 vCPUs (AMD EPYC)."]}